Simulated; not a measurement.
{"formula": "MgI2", "space_group": "P-3m1", "property": "relaxed structure and ground state", "method": {"name": "PBE", "program": "dft", "in_general": "The crystal is relaxed with density functional theory in a plane-wave PAW code, using PBE, a GGA functional, with spin. DFT starts from a learned potential's guess (PET-MAD or PET-OMat) where that lies near the starting structure, and from the starting structure too where the guess goes far. A few collinear magnetic orders are tried wherever a moment survives, and the relaxation keeps the starting symmetry unless such an order lowers it. All this is at 0 K, for perfectly ordered crystals, without zero-point energy, spin–orbit coupling, a Hubbard U or long-range dispersion forces.", "caveats": ["Spin–orbit coupling, which is left out, may narrow this gap. In our tests on 207 iodides, pooled over methods from PBE and r²SCAN to hybrids and G₀W₀, it took 0.2 eV off the gap in the median, and up to 0.5."]}, "values": {"volume_Å3_per_atom": 40.13, "density_g_per_cm3": 3.84, "formation_energy_eV_per_atom": -1.068, "band_gap_eV": 3.63, "least_direct_gap_eV": 3.73, "magnetic_order": "none"}, "structure": {"cell": {"a": 4.207, "c": 7.856}, "sites": [["Mg", "1a", 0, 0, 0], ["I", "2d", "1/3", "2/3", 0.213]], "relaxed_in": "PBE", "starting_structure": "a measured one from the Crystallography Open Database", "before_relaxation": {"space_group": "P-3m1", "cell": {"a": 4.154, "c": 6.862}, "sites": [["Mg", "1a", 0, 0, 0], ["I", "2d", "1/3", "2/3", 0.2424]]}}, "measured": ["Measured at 150 K: a = 4.154 Å and c = 6.862 Å (Brogan et al., Acta Crystallographica C, 2003; COD 2013551). The relaxed volume is 17.4% larger. In the measured cell, the relaxed fractional coordinates put every atom within 0.21 Å of its measured place."], "notes_on_the_results": {"notes": ["Relaxed MgI₂: space group P-3m1, 3 atoms in the primitive cell, 40.13 Å³ per atom, 3.84 g/cm³", "Neighbours: Mg has 6 I at 2.95 Å [MgI₆ octahedron]. I has 3 Mg at 2.95 Å.", "The strongest bonds, judged by their lengths, form layers, and the shortest contact between those is I–I at 5.12 Å.", "Formation energy: −1.068 eV per atom, from hcp Mg (space group P6_3/mmc) and solid I₂ (space group Cmce).", "Magnetism: no moments survive from a start with parallel spins.", "Band gap (PBE): 3.63 eV, indirect, from Γ to L. The least direct gap is 3.73 eV, at Γ. Spin–orbit coupling, which is left out, may narrow this gap. In our tests on 207 iodides, pooled over methods from PBE and r²SCAN to hybrids and G₀W₀, it took 0.2 eV off the gap in the median, and up to 0.5."]}, "run_times": {"this_calculation": ["PBE single point (3 atoms, 144 k-points, spin-polarised): 2 s on 4 vCPUs (AMD EPYC).", "PBE relaxation, 3 runs (3 atoms): from 3 s (108 k-points, 2 steps) to 4 s (144 k-points, 9 steps) on 4 vCPUs (AMD EPYC), summing to 10 s.", "PBE single point with band energies, 2 runs (3 atoms, 108 k-points): 2 s (bands at 8 k-points) and 3 s (bands at 69 k-points) on 4 vCPUs (AMD EPYC).", "Together these used 68 vCPU-seconds."]}}